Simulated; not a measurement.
{"formula": "HgZn2NpO6", "space_group": "P-1", "property": "band gap", "method": {"name": "HSE06, without phonons or spin–orbit coupling", "program": "dft", "known_error": "We have no test on such magnets, and in our tests on four magnetic dioxides of actinides HSE06 missed the measured gap by 0.3 eV on average."}, "notes": ["Whether the gap is direct is judged in the zone of the magnetic cell, which is twice as large as the crystal's primitive cell and folds its bands.", "Spin–orbit coupling, which is left out, splits a partly filled f shell, and may change this gap markedly.", "The remaining notes are on the crystal's structure and ground state.", "A partly filled 5f shell has several states in r²SCAN, and a calculation can end in one that is up to 0.1 eV per atom above the lowest, with another gap and another ranking of the magnetic orders.", "The ground state's moments on neptunium are the spins alone, without the orbital moments that spin–orbit coupling brings. The real moments on neptunium, and their order, may be quite different, or they may vanish.", "r²SCAN puts the filled 5f levels of neptunium too high and the empty ones too low, so the real gap may be much wider than r²SCAN's, as it was by 1.5 to 2 eV in our tests of three dioxides.", "r²SCAN can choose the wrong magnetic order, or give one to a crystal that really has none."], "values": {"band_gap_eV": 3.62, "gap_type": "direct", "least_direct_gap_eV": 3.62, "band_gap_with_spin_orbit_eV": null}, "structure": {"cell": {"a": 5.533, "b": 5.758, "c": 5.817, "alpha": 118.57, "beta": 97.33, "gamma": 108.33}, "sites": [["Hg", "1a", 0, 0, 0], ["Zn", "2i", 0.1691, 0.4958, 0.7159], ["Np", "1f", 0.5, 0, 0.5], ["O", "2i", 0.2268, 0.6349, 0.4661], ["O", "2i", 0.2384, 0.8304, 0.078], ["O", "2i", 0.3016, 0.2182, 0.6774]], "relaxed_in": "r²SCAN", "starting_structure": "a calculated one from the Alexandria database"}, "ground_state": {"method": "r²SCAN", "program": "dft", "energy_above_hull_meV_per_atom": 24, "band_gap_eV": 1.89, "band_gap_with_spin_orbit_eV": 1.66, "magnetic_order": "antiferromagnetic"}, "notes_on_the_results": {"notes": ["HSE06 with spin–orbit coupling isn't set up here for magnets. The change that the coupling makes in r²SCAN would leave a gap of 3.39 eV, but what it does to this partly filled shell there needn't hold in HSE06."]}, "run_times": {"this_property": ["HSE06 single point with band energies, 2 runs (20 atoms, 32 k-points, bands at 5 k-points, spin-polarised): 10 to 19 min each on 16 vCPUs.", "PBEsol+U single point, 2 runs (20 atoms, 12 k-points, spin-polarised): 14 to 25 s each on 4 vCPUs.", "PBEsol+U search for the lowest filling of the orbitals (20 atoms, 12 k-points, spin-polarised, light settings): 8 s on 4 vCPUs (AMD EPYC).", "Together these used 7.8 vCPU-hours."]}}